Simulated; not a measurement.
{"formula": "KBaB5O9", "space_group": "P2_1/c", "property": "relaxed structure and ground state", "method": {"name": "MS2", "program": "VASP 6.6.1", "in_general": "The crystal is relaxed with density functional theory in VASP, a plane-wave PAW code, using MS2, a meta-GGA functional, with spin. DFT starts from a learned potential's guess (PET-MAD or PET-OMat) where that lies near the starting structure, and from the starting structure too where the guess goes far. A few collinear magnetic orders are tried wherever a moment survives, and the relaxation keeps the starting symmetry unless such an order lowers it. All this is at 0 K, for perfectly ordered crystals, without zero-point energy, spin–orbit coupling, a Hubbard U or long-range dispersion forces. VASP gives the energies, forces and stresses, and our own optimiser moves the atoms and the cell, with the stress corrected for the finite cutoff. In our tests, runs on one structure settled in states up to 0.17 eV per atom apart, and volumes were up to 8% too small."}, "structure": {"cell": {"a": 6.674, "b": 14.533, "c": 8.511, "beta": 104.37}, "sites": [["K", "4e", 0.0328, 0.0853, 0.3374], ["Ba", "4e", 0.4094, 0.7289, 0.4492], ["B", "4e", 0.0443, 0.1552, 0.8567], ["B", "4e", 0.0834, 0.2432, 0.6146], ["B", "4e", 0.2973, 0.5629, 0.7283], ["B", "4e", 0.3307, 0.116, 0.7271], ["B", "4e", 0.4216, 0.5474, 0.1795], ["O", "4e", 0.0049, 0.1868, 0.0111], ["O", "4e", 0.0166, 0.731, 0.7644], ["O", "4e", 0.0912, 0.5753, 0.6971], ["O", "4e", 0.2444, 0.188, 0.6003], ["O", "4e", 0.2591, 0.1317, 0.8713], ["O", "4e", 0.2827, 0.0255, 0.6539], ["O", "4e", 0.3637, 0.6351, 0.1566], ["O", "4e", 0.3675, 0.0257, 0.2641], ["O", "4e", 0.4381, 0.6326, 0.7295]], "relaxed_in": "MS2", "starting_structure": "a measured one from the Crystallography Open Database", "before_relaxation": {"space_group": "P2_1/c", "cell": {"a": 6.668, "b": 14.511, "c": 8.419, "beta": 105.09}, "sites": [["K", "4e", 0.0321, 0.0855, 0.3367], ["Ba", "4e", 0.4094, 0.7298, 0.4426], ["B", "4e", 0.044, 0.1542, 0.8642], ["B", "4e", 0.084, 0.2439, 0.6209], ["B", "4e", 0.295, 0.5611, 0.7278], ["B", "4e", 0.335, 0.1143, 0.7321], ["B", "4e", 0.42, 0.5474, 0.1748], ["O", "4e", 0.0111, 0.1848, 0.0195], ["O", "4e", 0.0153, 0.7304, 0.7581], ["O", "4e", 0.0897, 0.5746, 0.6933], ["O", "4e", 0.2464, 0.1877, 0.6057], ["O", "4e", 0.2609, 0.1304, 0.878], ["O", "4e", 0.2828, 0.0259, 0.6571], ["O", "4e", 0.362, 0.6354, 0.1487], ["O", "4e", 0.3672, 0.0254, 0.271], ["O", "4e", 0.4356, 0.6317, 0.7207]]}}, "values": {"volume_Å3_per_atom": 12.49, "density_g_per_cm3": 3.11, "formation_energy_eV_per_atom": -2.608, "band_gap_eV": 5.4, "least_direct_gap_eV": 5.43, "magnetic_order": "none"}, "measured": ["Measured at an unlisted temperature: a = 6.668 Å, b = 14.511 Å, c = 8.419 Å and β = 105.09° (Mutailipu et al., Inorganic Chemistry, 2016; COD 4348978). The relaxed volume is 1.7% larger. In the measured cell, the relaxed fractional coordinates put every atom within 0.08 Å of its measured place."], "notes_on_the_results": {"notes": ["Relaxed KBaB₅O₉: space group P2_1/c, 64 atoms in the primitive cell, 12.49 Å³ per atom, 3.11 g/cm³", "Neighbours: K has 8 O at 2.61 to 3.11 Å [1 more O at 3.65 Å]. Ba has 8 O at 2.72 to 2.93 Å [distorted BaO₈ hexagonal bipyramid]. B1 and B4 have 4 O at 1.44 to 1.51 Å. B2, B3 and B5 have 3 O at 1.33 to 1.41 Å. O1 and O2 have 2 B at 1.36 to 1.49 Å (121 to 133° apart), 1 Ba at 2.76 to 2.93 Å and 1 K at 2.80 to 3.11 Å. O3 and O8 have 2 B at 1.35 to 1.47 Å (123 to 133° apart) and 1 K at 2.61 to 2.69 Å. O4 has 2 B at 1.37 and 1.51 Å (121° apart), 1 Ba at 2.73 Å and 1 K at 2.77 Å. O5 has 2 B at 1.44 and 1.45 Å (120° apart) and 1 Ba at 2.75 Å. O6 has 2 B at 1.39 and 1.46 Å (124° apart) and 2 K at 2.67 and 2.93 Å. O7 has 1 B at 1.33 Å, 2 Ba at 2.72 and 2.79 Å and 1 K at 2.76 Å. O9 has 2 B at 1.38 and 1.51 Å (122° apart) and 2 Ba at 2.73 and 2.79 Å. The shortest K–B distance is 3.05 Å, Ba–B 3.22 Å, K–K 3.82 Å and K–Ba 3.93 Å.", "Formation energy: −2.608 eV per atom, from bcc K (space group Im-3m), bcc Ba (space group Im-3m), α-rhombohedral B (space group R-3m) and O₂ molecules.", "Magnetism: no moments survive from a start with parallel spins.", "Band gap (MS2): 5.40 eV, indirect, from a point near k = (0.22, 0, 0.22) to Γ. The least direct gap is 5.43 eV, at Γ. Here k is in the reciprocal axes of the conventional cell."]}, "run_times": {"this_calculation": ["The learned potential PET-MAD, first guess at the structure, which DFT may not use (64 atoms): 30 s on 4 vCPUs (AMD EPYC).", "VASP, MS2 single point, 2 runs (64 atoms): 16 min (8 k-points, spin-polarised, light settings) and 28 min (24 k-points) on 16 vCPUs.", "The learned potential PET-OMat, finite-difference Hessian to precondition DFT's relaxation (64 atoms): 33 s on 4 vCPUs (AMD EPYC).", "VASP, MS2 relaxation (64 atoms, 8 k-points, 5 steps): 51 min on 16 vCPUs (Intel Xeon).", "VASP, MS2 single point with band energies (64 atoms, 12 k-points, bands at 62 k-points): 70 min on 16 vCPUs (AMD EPYC).", "Together these used 44 vCPU-hours."]}}